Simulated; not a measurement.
{"formula": "YbNiIn4", "space_group": "Cmcm", "property": "electric field gradients and quadrupole couplings", "method": {"name": "r²SCAN", "program": "our DFT code", "known_error": "In our tests on 74 crystals, 83 quadrupole couplings of various elements lay typically 10% from the measured ones, and within 25% four times in five, though small ones can be far off."}, "notes": ["The gradients are for atoms at rest. Vzz is the tensor's principal value of largest size. A coupling is the size of eQVzz/h, for the isotope's tabulated quadrupole moment Q (Stone, IAEA, INDC(NDS)-0833, 2021). A site's number counts its element's sites in the structure's order.", "Spin–orbit coupling is left out, which can move the gradients at and beside Yb and In. In our tests it moved some heavy elements' by next to nothing, and Bi's in Bi₂Se₃ by over half.", "The gradient at Ni is less sure than the known error says. In our repeats of gradients over 0.3 × 10²¹ V/m² that passed our other checks, our DFT code's and VASP's sizes differed by over a quarter at 17 of 48 sites of Ni and 12 of 44 of Ir, against 4% of all others.", "The remaining notes are on the crystal's structure and ground state.", "r²SCAN binds trivalent Yb too weakly, by about 0.6 eV for each Yb atom beyond its usual error, and divalent YbCl₂ by 0.4, in our tests against measurement. It also puts Yb's filled 4f levels too high, which narrows the gap of a compound of divalent Yb or closes it."], "caution": "Some of these results are doubtful; see the notes after them.", "values": {"sites": {"Yb": {"Vzz_1e21_V_per_m2": null}, "Ni": {"Vzz_1e21_V_per_m2": -1.07, "asymmetry": 0.84, "isotope": "61Ni", "quadrupole_coupling_size_MHz": 4.19, "highest_NQR_line_MHz": 2.33}, "In1": {"Vzz_1e21_V_per_m2": 6.95, "asymmetry": 0.89, "Vzz_axis": "at 49° to its shortest bond (to In)", "isotope": "115In", "quadrupole_coupling_size_MHz": 130, "highest_NQR_line_MHz": 20.2}, "In2": {"Vzz_1e21_V_per_m2": -15.7, "asymmetry": 0.03, "Vzz_axis": "along b (towards a neighbouring Ni)", "isotope": "115In", "quadrupole_coupling_size_MHz": 293, "highest_NQR_line_MHz": 48.8}, "In3": {"Vzz_1e21_V_per_m2": 8.51, "asymmetry": 0.9, "Vzz_axis": "at 52° to its shortest bond (to Ni)", "isotope": "115In", "quadrupole_coupling_size_MHz": 159, "highest_NQR_line_MHz": 24.7}}}, "structure": {"cell": {"a": 4.38, "b": 16.515, "c": 7.27}, "sites": [["Yb", "4c", 0, 0.3756, 0.25], ["Ni", "4c", 0, 0.7266, 0.25], ["In", "4a", 0, 0, 0], ["In", "4c", 0, 0.5716, 0.25], ["In", "8f", 0, 0.1873, 0.0474]], "relaxed_in": "r²SCAN", "starting_structure": "a calculated one from the Materials Project"}, "ground_state": {"method": "r²SCAN", "program": "our DFT code", "energy_above_hull_meV_per_atom": 5, "magnetic_order": "none"}, "notes_on_the_results": {"notes": ["In 10²¹ V/m², Vzz comes out as +9.98 (asymmetry 0.03) at Yb. That isn't given as a value, since the f shell may be partly filled, and this calculation can't be relied on for which of its orbitals are filled.", "By Löwdin's projections, In1's p orbital along the axis of Vzz holds 0.59 electrons, and the two across it 0.69 each on average; In2's p orbital along the axis of Vzz holds 0.80 electrons, and the two across it 0.60 each on average; In3's p orbital along the axis of Vzz holds 0.66 electrons, and the two across it 0.77 each on average. These counts move charge from anions to cations, so they compare only between sites with like neighbours, and to about 0.03 electron. In our tests such counts followed large changes of a gradient, but not always those of about 10%.", "At Ni, a coarser mesh of k-points may change the gradient by up to a quarter, or by 0.04 × 10²¹ V/m² where it is small.", "Where the asymmetry is near 1, Vzz's sign and axis say little.", "The remaining notes are on the crystal's structure and ground state.", "The crystal's relaxation began in space group P2_1/m with 12 atoms in the primitive cell, and ended within 0.03 Å of the higher symmetry of space group Cmcm.", "Spin–orbit coupling takes the ground state's density of states at the Fermi level from 0.46 to 0.73 per eV per atom. So large a change may come from a sharp peak, and is then unreliable."]}, "run_times": {"this_property": ["Our DFT code, r²SCAN single point with electric field gradients, 2 runs (12 atoms): 29 s (330 k-points) and 43 s (720 k-points) on 16 vCPUs (AMD EPYC).", "Our DFT code, r²SCAN single point (12 atoms, 330 k-points): 18 s on 16 vCPUs (AMD EPYC).", "Together these used 24 vCPU-minutes."]}}